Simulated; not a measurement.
{"formula": "CuGa2O(SeO3)3", "space_group": "Pmna", "property": "surface energy and band edges", "of": {"face": "(0 0 1)", "termination": "O, with Se at 0.21 Å beneath it as cut"}, "method": {"name": "r²SCAN on a slab, with HSE06 for the band edges that are marked so", "program": "dft", "known_error": "Magnets with a gap are untested, and on ten faces of other crystals ionisation energies were on average 0.8 eV too low in r²SCAN and 0.4 eV off in HSE06, and up to 1.7 and 1.1 too low."}, "notes": ["The slab was started in the crystal's magnetic order, and no other was tried at the face.", "The band edges are the crystal's own, and leave out the face's states in the gap.", "The moments are sizes, for each element's outermost atoms, however deep those lie. Each is within a sphere whose radius is about 0.4 of its atom's shortest bond, so a change in that bond at the face changes the value by that alone.", "The cut breaks 3.1 Ga–O (2.15 Å) bonds per nm², for the two new faces together.", "The slab's atoms weren't shaken in DFT, so any distortion that orders the orbitals at the face may have been missed. In our tests with a U on six faces whose ions have a choice of orbitals, shaking lowered two surface energies, by 12 and 23%.", "The slab is bare and stoichiometric. A learned potential (PET-OMat) chose its cut and starting positions, from which r²SCAN relaxed it, with its middle held. A reconstruction may have been missed.", "The remaining notes are on the crystal's structure and ground state.", "r²SCAN binds monovalent Cu in oxides too weakly against divalent Cu and the metal, by about 0.1 eV for each Cu atom in our test against measurement. So it makes Cu₂O unstable against CuO and Cu, though the real one is stable.", "r²SCAN can choose the wrong magnetic order, or give one to a crystal that really has none."], "caution": "Some of these results are doubtful; see the notes after them.", "values": {"surface_energy_J_per_m2": 0.1, "ionisation_energy_eV": 5.71, "electron_affinity_eV": 4.86, "ionisation_energy_hse06_eV": 7.15, "electron_affinity_hse06_eV": 3.73, "gap_at_face_eV": 0.73, "filled_surface_states_above_valence_top_eV": 0.11, "tensile_surface_stress_averaged_over_directions_N_per_m": 0.2, "outer_atoms_move_out_from_slab_middle_A": {"O": -0.17}, "moment_within_spheres_of_topmost_atoms_μB": {"Cu": 0.68}, "their_moment_within_spheres_in_the_crystal_μB": {"Cu": 0.68}}, "structure": {"cell": {"a": 6.625, "b": 9.745, "c": 13.099}, "sites": [["Cu", "4g", 0.25, 0.1643, 0.25], ["Ga", "4g", 0.25, 0.7204, 0.25], ["Ga", "4h", 0, 0.492, 0.6236], ["Se", "4h", 0, 0.0517, 0.8798], ["Se", "4h", 0, 0.1952, 0.4682], ["Se", "4h", 0, 0.4254, 0.1337], ["O", "4h", 0, 0.0504, 0.2283], ["O", "4h", 0, 0.3716, 0.2597], ["O", "4h", 0, 0.3318, 0.7025], ["O", "4h", 0, 0.3758, 0.4841], ["O", "8i", 0.1976, 0.4618, 0.8676], ["O", "8i", 0.2009, 0.1551, 0.8583], ["O", "8i", 0.2068, 0.1769, 0.3935]], "relaxed_in": "r²SCAN", "starting_structure": "a measured one from the Crystallography Open Database", "slab": {"atoms": 128, "thickness_A": 26.2, "surface_cell": {"a": 6.63, "b": 9.75, "gamma": 90.0}}}, "ground_state": {"method": "r²SCAN", "program": "dft", "energy_above_hull_meV_per_atom": 11, "magnetic_order": "antiferromagnetic", "kind_of_order_is_decided_in_this_method": false}, "notes_on_the_results": {"notes": ["The face is weakly bound and r²SCAN lacks long-range dispersion forces, so its surface energy may be too low.", "The remaining notes are on the crystal's structure and ground state.", "The crystal's relaxation moved far from the starting structure.", "The magnetic order is undecided, since the lowest states are too close to rank with confidence.", "Without a U, the gap in r²SCAN of a compound with moments on an open d shell can be several times too narrow."]}, "run_times": {"this_property": ["The learned potential PET-OMat, first guess at the structure, which DFT may not use (64 atoms): 24 s on 4 vCPUs (AMD EPYC).", "The learned potential PET-OMat, screening and relaxations of candidate slabs, 4 runs: from 8 s (at most 96 atoms) to 22 min (at most 200 atoms, 11 faces) on 16 vCPUs, summing to 28 min.", "r²SCAN relaxation in a fixed cell, 4 runs (spin-polarised, cell with vacuum): from 3.4 min (128 atoms, 8 k-points, 9 steps) to 7.3 min (192 atoms, 8 k-points, 8 steps) on 16 vCPUs, summing to 21 min.", "r²SCAN single point, 7 runs (spin-polarised): from 38 s (64 atoms, 6 k-points, cell with vacuum) to 8.0 min (192 atoms, 15 k-points, cell with vacuum) on 16 vCPUs, summing to 21 min.", "r²SCAN single point with band energies, 4 runs (spin-polarised): from 35 s (64 atoms, 18 k-points, bands at 1 k-point) to 9.7 min (192 atoms, 15 k-points, bands at 14 k-points, cell with vacuum) on 16 vCPUs (AMD EPYC), summing to 17 min.", "HSE06 single point with band energies (64 atoms, 4 k-points, bands at 1 k-point, spin-polarised): 69 s on 32 vCPUs (AMD EPYC).", "HSE06 single point (64 atoms, 6 k-points, spin-polarised, cell with vacuum): 5.0 min on 16 vCPUs (AMD EPYC).", "Together these used 25 vCPU-hours.", "These runs were for 2 cuts of its faces together."]}}